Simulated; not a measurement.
{"film": "amorphous In–Ga–Zn oxide (In:Ga:Zn = 5:1:3)", "defect": "one added H", "series": "Added H atoms in amorphous In–Ga–Zn oxide (In:Ga:Zn = 5:1:3), from site to site", "method": "Plane-wave PAW DFT in our DFT code, at the one k-point (¼, ¼, ¼) and at the film's own fixed lattice. r²SCAN found the structures, with the middle of a smooth cutoff at 330 eV in the searches and then at 540 eV. HSE06, DD-PBE0 and HISS are single points at those structures, at 510 eV. DD-PBE0 has 1/ε∞ = 0.255 of exact exchange, by the film's calculated ε∞, and HISS is a double range-separated hybrid. An even number of electrons was relaxed without spin, and then tested for a lower magnetic state in r²SCAN, but in the hybrids only at saddles with a narrow gap. \"HSE06, relaxed\" is no single point, but has each structure converged again in HSE06. At each charge DFT relaxed starting structures about the site, and for a full shell that stayed there a learned potential proposed more. The lowest form at the site was taken, which needn't be the lowest in the cell. Where hops were searched, it then settled, step by step, into any lower minimum that it reaches with its electrons kept, either over less than 0.2 eV or, if that minimum is no hop away, by a way no higher than its lowest hop. Values are for the settled form unless they say otherwise. H was searched throughout one sphere, of radius 3.5 Å about an O, so its forms lie at different places. At +1 it's a hydroxyl. At −1 it was searched as H⁻ on metal, and separately as a hydroxyl beside two electrons that metals trap within 4.2 Å of the H, and a level takes the lower of those in each method unless it says otherwise. That second search mostly began by drawing two metals together as the O between them made way. It had no learned potential, hops or settling, so how fast its form arises is unknown, and charge 0 wasn't started from it. A hop moves an O or H by over 1.5 Å to another site, or changes what an H is bonded to. It keeps any trapped electrons at every minimum and saddle on its way, and in r²SCAN has a barrier back of at least 0.15 eV. Its barrier is r²SCAN's highest saddle over the start, with no zero-point energy or correction for images. Where it has several, those within 0.1 eV of that one were tested too, and some lower ones, as where its prefactor is large. Its rate adds the waiting time over any of them that lengthens the wait by a quarter or more in some method. An untested one may still be the slowest. A rate is along that one way, and counts no time in any minimum but the start. A hop's end may fall further. A single hop may be undone, so these aren't the activation energies of diffusion. Climbing-image nudged elastic bands (NEBs) ran towards the likeliest neighbouring minima. A saddle was sought at each hump, and any that converged was relaxed down both sides, until saddles, or NEBs with no hump, joined the two ends, or a few rounds had run. The lowest hops found are given, with each sort of end in turn. Rates are from harmonic transition-state theory with quantum modes and no thermal expansion, times Skodje and Truhlar's tunnelling factor for a parabolic barrier. A prefactor is one saddle's rate divided by exp(−barrier/kT), so it includes the zero-point energy, which the barrier leaves out. Every method's rate has r²SCAN's prefactor, in which any other mode within 15 cm⁻¹ of zero counts as 15. The modes are the whole cell's, at the lower cutoff. Structures and charges are r²SCAN's. In, Ga and Zn count as bonded to O within 2.65, 2.35 and 2.5 Å, and to H within 2.45, 2.2 and 2.25. A bond to O is broken or made if it passes that by 0.15 Å on both sides. Coordinates are in Å from the O, the vacant site, the H or the middle of two H.", "film's_making": "The film is modelled by 6 cubic, periodic and stoichiometric cells of 168 atoms, with no surface and no hydrogen of their own. A learned potential cooled each from a melt, at 10 K/ps from 1,900 to 700 K, at no pressure. 2 more of this film's cells were dropped for beginning to crystallise. r²SCAN relaxed the cells to zero pressure, though a cube keeps a shear stress of about 1 GPa, and aged them: it put a vacancy (neutral, and +2) or a proton at each O, or a hydride beside each metal atom, relaxed, undid that and relaxed again, and kept any form that was over 0.04 eV lower with no O–O or metal–metal bond. A wider search can still find lower ones. A sputtered or ALD film isn't made so, and its structure may differ.", "known_errors": "At 34 sites r²SCAN's search was repeated with twice the effort and another seed. Of their 50 lowest barriers, 37 stayed within 0.05 eV. The rest moved by a median of 24%, and three several-fold, mostly as the defect began in another form. At the full cutoff and with opposite finite differences, 12 hops' r²SCAN prefactors moved by 0.08 of a decade (root mean square; 20%), but the harmonic approximation itself wasn't tested. Converged again in cells eight times as large, in r²SCAN at the lower cutoff, 61 barriers moved by 0.10 eV (root mean square; 12% of their mean), and most where the defect rearranges the film widely. Nine more had saddles whose filled level lay over r²SCAN's conduction edge or within 0.3 eV of it, and at least four of those ionised. Even with their electrons kept at the defect, the nine fell by 25% on average (17% in HSE06 at those structures), and two by over 75%. At the same structures, 31 r²SCAN barriers differed in VASP by 0.05 eV (root mean square; 6%). Against the RPA at the same structures, 36 barriers of defects with H were on average 12% lower in r²SCAN, and 7 to 8% in HSE06 and DD-PBE0, while HISS's scattered by 12%. For 24 of bare vacancies, the root mean square difference was 5% in HSE06 and DD-PBE0, 10% in r²SCAN and 14% in HISS. ", "lab_check": "We found no measurement of single hops in a film, or of H⁻'s, so only H⁺'s long-range diffusion was tested. For H⁺ in crystalline In₂O₃, HSE06's diffusivity at 450 °C was 6 times the measured one, within our bar of 30 times, but its activation energy was 44% (0.21 eV) too high, which misses our bar of 25%. In amorphous InGaZnO₄, HSE06's diffusivity (a geometric mean of eight cells) was off from four measured ones by a factor of 12 (from the logarithms' root mean square), within the bar of 30, being about 12 times too low at 100 °C and 19 times too high at 400. Its activation energy was 54% (0.44 eV) over the slope through those four, which misses the bar of 25%, and the other methods' were 46 to 68% over. The search was widened after the first comparison, in which HSE06 had a factor of 14 and 61%. The four are from one study, by way of a later paper's figure, of films rich in H whose ratio we took to be 1:1:1, and don't lie on one line: deuterium's slope up to 200 °C is 0.89 eV, and H's from 300 °C is 1.29. In crystalline ZnO, where we set no bar as measured slopes disagree, HSE06's diffusivity at 300 °C was about 85 times two measured ones, which traps may lower. Models of films' anneals and transistors' drift that were built on like calculations have missed their tests against measurements.", "cell": {"atoms": "In40 Ga8 Zn24 O96", "side_Å": 12.97, "film's_density_g/cm³": 6.31}, "site": "cell 5, site 83, an O that was chosen at random, apart from its cell's others", "charges": [{"charge": "+1", "start": {"hydrogen_is": "a hydroxyl", "hydrogen": [{"nearest_O_Å": 0.98, "next_O_Å": 1.97, "between_those_O_Å": 2.9, "nearest_O's_metals": "In at 2.16 Å (5 O), In at 2.25 Å (6 O), Zn at 2.38 Å (5 O)", "Bader_charge_e": 0.6}]}, "search": "18 relaxations at neighbouring places, 47 NEBs and 65 saddles", "hops": [{"hop": "the proton moves to another O", "saddles_on_the_way": 1, "at_the_highest": "a rearrangement on the way", "H_moves_Å": [1.36], "film's_change": {"furthest_move": "Zn by 2.18 Å", "move_over_0.5_Å": "1 Zn and 1 In", "bonds_broken": "2 In–O and 1 Zn–O", "bonds_made": "1 In–O and 3 Zn–O"}, "saddle": {"its_unstable_mode_moves_most": "Zn", "hydrogen": [{"nearest_O_Å": 0.976, "next_O_Å": 2.11, "between_those_O_Å": 3.01, "nearest_O's_metals": "In at 2.16 Å (5 O), In at 2.22 Å (6 O), Zn at 2.29 Å (5 O)", "Bader_charge_e": 0.59}], "moving_O's_metals": "Zn at 1.99 Å (5 O), Zn at 2.01 Å (4 O), In at 2.31 Å (6 O), Zn at 2.38 Å (4 O)", "atoms_within_3.5_Å_of_the_moving_O_xyz": "O 0.00 0.00 0.00; Zn -1.65 0.92 0.63; Zn 0.22 0.59 -1.91; In 0.49 -2.15 -0.66; Zn 2.07 0.02 1.18; O 1.54 -0.89 -1.96; H -0.16 0.93 2.64; O 1.73 -1.83 1.31; O -0.43 1.82 2.34; O -2.90 -0.83 0.73; Zn -1.77 -1.90 1.85; O -0.54 -1.11 3.04; O -0.05 2.49 -2.19; O -1.41 -3.04 -0.20; O -2.76 2.03 -0.62", "imaginary_wavenumber_cm⁻¹": 123}, "end": {"hydrogen_is": "a hydroxyl", "hydrogen": [{"nearest_O_Å": 1.038, "next_O_Å": 1.54, "between_those_O_Å": 2.57, "nearest_O's_metals": "Ga at 1.88 Å (4 O), Zn at 1.99 Å (4 O), In at 2.29 Å (6 O)", "Bader_charge_e": 0.6}]}, "end_over_the_start_eV": {"r²SCAN": 0.36, "HSE06": 0.45, "DD-PBE0": 0.46, "HISS": 0.64}, "barrier_eV": {"r²SCAN": 0.66, "HSE06": 0.74, "DD-PBE0": 0.75, "HISS": 0.92, "HSE06, relaxed": 0.72}, "barrier's_range_across_methods": {"eV": 0.27, "percent_of_their_mean": 36}, "zero-point_change_eV": -0.05, "rates": {"100 °C": {"prefactor_THz": 17.0, "log10_of_the_rate_per_second": {"r²SCAN": 4.4, "HSE06": 3.3, "DD-PBE0": 3.2, "HISS": 0.8, "HSE06, relaxed": 3.5}, "range_in_decades": 3.6, "H's_rate_over_D's": 1.0}, "250 °C": {"prefactor_THz": 15.0, "log10_of_the_rate_per_second": {"r²SCAN": 6.9, "HSE06": 6.1, "DD-PBE0": 6.0, "HISS": 4.3, "HSE06, relaxed": 6.2}, "range_in_decades": 2.6, "H's_rate_over_D's": 1.0}, "400 °C": {"prefactor_THz": 14.0, "log10_of_the_rate_per_second": {"r²SCAN": 8.2, "HSE06": 7.6, "DD-PBE0": 7.5, "HISS": 6.2, "HSE06, relaxed": 7.8}, "range_in_decades": 2.0, "H's_rate_over_D's": 1.0}}, "notes": ["At the end, relaxing in HSE06 led to another structure, with a move of 0.5 Å, so that has no value."]}, {"hop": "the proton moves to another O", "saddles_on_the_way": 3, "at_the_highest": "H turns on its O", "H_moves_Å": [3.73], "film's_change": {"furthest_move": "Zn by 2.24 Å", "move_over_0.5_Å": "1 Zn and 2 In", "bonds_broken": "3 In–O and 1 Zn–O", "bonds_made": "3 In–O and 3 Zn–O"}, "saddle": {"its_unstable_mode_moves_most": "H", "hydrogen": [{"nearest_O_Å": 0.972, "next_O_Å": 2.05, "between_those_O_Å": 2.81, "nearest_O's_metals": "In at 2.20 Å (5 O), In at 2.21 Å (6 O)", "Bader_charge_e": 0.52}], "atoms_within_3.5_Å_of_the_moving_H_xyz": "H 0.00 0.00 0.00; O -0.07 -0.81 -0.53; O -0.71 0.54 1.85; In -2.03 -0.52 0.44; In 1.97 -0.09 -0.98; O -1.67 1.51 -0.68; Zn 0.15 2.12 1.17; O 1.97 1.62 0.26; Zn 0.68 -0.68 2.58; O 1.25 1.25 -2.33; In -0.40 2.43 -1.98; O 2.48 -2.03 -0.67; O 2.57 -0.38 2.01; O 0.90 -2.46 2.03; O -2.92 -1.36 -1.25; O -2.05 -2.38 1.50", "imaginary_wavenumber_cm⁻¹": 548}, "end": {"hydrogen_is": "a hydroxyl", "hydrogen": [{"nearest_O_Å": 0.971, "next_O_Å": 2.42, "between_those_O_Å": 3.01, "nearest_O's_metals": "In at 2.14 Å (5 O), In at 2.24 Å (5 O), In at 2.57 Å (6 O)", "Bader_charge_e": 0.57}]}, "end_over_the_start_eV": {"r²SCAN": 0.31, "HSE06": 0.41, "DD-PBE0": 0.41, "HISS": 0.56, "HSE06, relaxed": 0.4}, "barrier_eV": {"r²SCAN": 1.1, "HSE06": 1.12, "DD-PBE0": 1.12, "HISS": 1.19, "HSE06, relaxed": 1.1}, "barrier's_range_across_methods": {"eV": 0.09, "percent_of_their_mean": 8}, "zero-point_change_eV": -0.02, "rates": {"100 °C": {"prefactor_THz": 5.5, "log10_of_the_rate_per_second": {"r²SCAN": -2.1, "HSE06": -2.4, "DD-PBE0": -2.4, "HISS": -3.3, "HSE06, relaxed": -2.1}, "range_in_decades": 1.2, "H's_rate_over_D's": 1.5}, "250 °C": {"prefactor_THz": 5.0, "log10_of_the_rate_per_second": {"r²SCAN": 2.1, "HSE06": 1.9, "DD-PBE0": 1.9, "HISS": 1.3, "HSE06, relaxed": 2.1}, "range_in_decades": 0.8, "H's_rate_over_D's": 1.4}, "400 °C": {"prefactor_THz": 4.8, "log10_of_the_rate_per_second": {"r²SCAN": 4.5, "HSE06": 4.3, "DD-PBE0": 4.3, "HISS": 3.8, "HSE06, relaxed": 4.4}, "range_in_decades": 0.7, "H's_rate_over_D's": 1.4}}}, {"hop": "the proton moves to another O", "saddles_on_the_way": 3, "H_moves_Å": [2.75], "film's_change": {"furthest_move": "Zn by 2.29 Å", "move_over_0.5_Å": "1 Zn, 1 O and 1 In", "bonds_broken": "2 In–O and 1 Zn–O", "bonds_made": "1 In–O and 3 Zn–O"}, "saddle": {"its_unstable_mode_moves_most": "H", "hydrogen": [{"nearest_O_Å": 1.127, "next_O_Å": 1.35, "between_those_O_Å": 2.42, "nearest_O's_metals": "Zn at 1.94 Å (4 O), Zn at 2.05 Å (5 O), Zn at 2.08 Å (4 O)", "Bader_charge_e": 0.59}], "atoms_within_3.5_Å_of_the_moving_H_xyz": "H 0.00 0.00 0.00; O 0.05 -0.80 -0.79; O -0.12 0.46 1.27; Zn -1.85 -0.57 -0.49; Zn 1.11 -1.52 0.80; In 1.72 1.42 1.36; Zn 0.42 -0.82 -2.84; O 2.55 -0.45 1.58; O 1.28 2.84 -0.10; Zn 1.07 2.27 -1.94; O -3.04 0.15 0.93; In -1.84 0.99 2.46; O -0.25 -2.62 1.95; O -2.79 0.64 -1.66; O 0.13 1.05 -3.18", "imaginary_wavenumber_cm⁻¹": 701}, "end": {"hydrogen_is": "a hydroxyl", "hydrogen": [{"nearest_O_Å": 0.969, "next_O_Å": 2.4, "between_those_O_Å": 2.93, "nearest_O's_metals": "Zn at 2.01 Å (5 O), Zn at 2.12 Å (5 O), Zn at 2.16 Å (4 O)", "Bader_charge_e": 0.54}]}, "end_over_the_start_eV": {"r²SCAN": 0.72, "HSE06": 0.79, "DD-PBE0": 0.8, "HISS": 0.93, "HSE06, relaxed": 0.76}, "barrier_eV": {"r²SCAN": 1.17, "HSE06": 1.21, "DD-PBE0": 1.22, "HISS": 1.37, "HSE06, relaxed": 1.25}, "barrier's_range_across_methods": {"eV": 0.2, "percent_of_their_mean": 16}, "zero-point_change_eV": -0.12, "other_saddles_that_slow_it": [{"over_r²SCAN's_highest_eV": {"r²SCAN": -0.07, "HSE06": -0.09, "DD-PBE0": -0.1, "HISS": -0.18}, "imaginary_wavenumber_cm⁻¹": 548, "zero-point_change_eV": -0.02, "prefactor_THz": {"100 °C": 5.5, "250 °C": 5.0, "400 °C": 4.8}}], "rates": {"100 °C": {"prefactor_THz": 120.0, "log10_of_the_rate_per_second": {"r²SCAN": -2.3, "HSE06": -2.6, "DD-PBE0": -2.7, "HISS": -4.5, "HSE06, relaxed": -3.2}, "range_in_decades": 2.2, "H's_rate_over_D's": 2.2}, "250 °C": {"prefactor_THz": 38.0, "log10_of_the_rate_per_second": {"r²SCAN": 1.9, "HSE06": 1.6, "DD-PBE0": 1.6, "HISS": 0.3, "HSE06, relaxed": 1.2}, "range_in_decades": 1.6, "H's_rate_over_D's": 1.9}, "400 °C": {"prefactor_THz": 21.0, "log10_of_the_rate_per_second": {"r²SCAN": 4.2, "HSE06": 4.0, "DD-PBE0": 3.9, "HISS": 3.0, "HSE06, relaxed": 3.7}, "range_in_decades": 1.2, "H's_rate_over_D's": 1.7}}, "notes": ["Its rates, and H's over D's (in r²SCAN), count the other saddle given too, while the barrier and the prefactor beside them are those of r²SCAN's highest alone. A height over it is from single points at both saddles, as the search left them, with spin tested only at a narrow gap. Relaxed HSE06 takes HSE06's."]}], "notes": ["The search ended while the defect was still finding lower forms, so few of this one's hops were tried."]}, {"charge": "−1", "start": {"hydrogen_is": "H on metal", "hydrogen": [{"nearest_O_Å": 2.552, "its_metals": "In at 1.80 Å (4 O), In at 1.93 Å (5 O)", "Bader_charge_e": -0.44}]}, "search": "22 relaxations at neighbouring places, 14 NEBs and 20 saddles", "ionising": "It can give electrons to the conduction band, as it becomes a hydroxyl. In r²SCAN the lowest such way found has its top 1.08 eV over the start. That is only an upper bound, and has no rate, since the band lies well over its true edge at this k-point. That way is lower than any hop that was found at this charge, so in r²SCAN it would probably ionise first.", "hops": [{"hop": "H moves among the metals", "saddles_on_the_way": 1, "H_moves_Å": [3.11], "film's_change": {"furthest_move": "O by 1.80 Å", "move_over_0.5_Å": "8 O, 1 Zn and 1 In", "bonds_broken": "3 In–O and 4 Zn–O", "bonds_made": "3 In–O and 4 Zn–O"}, "saddle": {"its_unstable_mode_moves_most": "H", "hydrogen": [{"nearest_O_Å": 2.261, "its_metals": "Zn at 1.55 Å (3 O), In at 2.36 Å (5 O)", "Bader_charge_e": -0.39}], "atoms_within_3.5_Å_of_the_moving_H_xyz": "H 0.00 0.00 0.00; Zn -0.56 -0.57 -1.32; O 1.66 1.37 0.68; In 0.30 2.28 -0.49; In 1.37 -0.06 2.06; O -0.67 -0.03 2.52; O -1.09 1.55 -1.86; O -1.90 -1.84 0.41; O 0.23 -2.45 -1.36; Zn -0.17 -2.81 0.49; Ga -2.06 -1.07 2.07; O 1.18 -2.24 1.88; O -1.73 -0.94 -2.82", "imaginary_wavenumber_cm⁻¹": 118}, "end": {"hydrogen_is": "H on metal", "hydrogen": [{"nearest_O_Å": 2.654, "its_metals": "Zn at 1.67 Å (4 O), In at 1.97 Å (4 O)", "Bader_charge_e": -0.43}]}, "end_over_the_start_eV": {"r²SCAN": -0.23, "HSE06": -0.26, "DD-PBE0": -0.27, "HISS": -0.41, "HSE06, relaxed": -0.26}, "barrier_eV": {"r²SCAN": 1.79, "HSE06": 1.86, "DD-PBE0": 1.86, "HISS": 1.88, "HSE06, relaxed": 1.86}, "barrier's_range_across_methods": {"eV": 0.09, "percent_of_their_mean": 5}, "zero-point_change_eV": -0.01, "rates": {"100 °C": {"prefactor_THz": 12.0, "log10_of_the_rate_per_second": {"HSE06": -12.0, "DD-PBE0": -12.0, "HISS": -12.3, "HSE06, relaxed": -12.1}, "range_in_decades": 0.3, "H's_rate_over_D's": 1.1}, "250 °C": {"prefactor_THz": 12.0, "log10_of_the_rate_per_second": {"HSE06": -4.8, "DD-PBE0": -4.8, "HISS": -5.0, "HSE06, relaxed": -4.8}, "range_in_decades": 0.2, "H's_rate_over_D's": 1.1}, "400 °C": {"prefactor_THz": 13.0, "log10_of_the_rate_per_second": {"HSE06": -0.8, "DD-PBE0": -0.8, "HISS": -0.9, "HSE06, relaxed": -0.8}, "range_in_decades": 0.2, "H's_rate_over_D's": 1.1}}, "notes": ["At the saddle, in r²SCAN, the highest filled level lies over the conduction edge or within 0.3 eV of it, so in a larger cell the band may take its electrons."]}]}], "note_on_the_runs": "A run of rough relaxations has up to four, with the time of all and the steps of the longest.", "run_times": ["rough r²SCAN relaxations of a search, in our DFT code, 11 runs (169 atoms): 120 to 616 s each on 8 vCPUs (AMD EPYC, Intel Xeon).", "rough r²SCAN bands, with their saddles and descents, in our DFT code, 61 runs (169 atoms): 150 to 2,707 s each on 8 vCPUs (AMD EPYC, Intel Xeon).", "rough r²SCAN relaxations of a search, in our DFT code (169 atoms): 97 s on 4 vCPUs (AMD EPYC).", "r²SCAN saddle search and single point, in our DFT code, 5 runs (169 atoms): 209 to 701 s each on 8 vCPUs (AMD EPYC).", "single points in HSE06, DD-PBE0, HISS, with the search for lower states, in our DFT code, 4 runs (169 atoms): 43 to 56 s each on one H100.", "HSE06 saddle search and single point, in our DFT code, 2 runs (169 atoms): 32 to 62 s each on one H100.", "r²SCAN relaxation and single point, in our DFT code, 4 runs (169 atoms): 175 to 318 s each on 8 vCPUs (AMD EPYC).", "HSE06 relaxation and single point, in our DFT code, 2 runs (169 atoms): 26 to 31 s each on one H100.", "the whole cell's rough r²SCAN force constants, by finite differences, in our DFT code, 3 runs (169 atoms): 202 to 231 s each on one H100.", "single points in HSE06, DD-PBE0, HISS, with the search for lower states, in our DFT code, 4 runs (169 atoms): 38 to 118 s each on one H200.", "HSE06 saddle search and single point, in our DFT code, 2 runs (169 atoms): 37 to 62 s each on one H200.", "HSE06 relaxation and single point, in our DFT code, 2 runs (169 atoms): 23 to 26 s each on one H200.", "the whole cell's rough r²SCAN force constants, by finite differences, in our DFT code, 3 runs (169 atoms): 207 to 215 s each on one H200.", "single points in r²SCAN, HSE06, DD-PBE0, HISS, with the search for lower states, in our DFT code, 2 runs (169 atoms): 45 to 46 s each on one H100."]}